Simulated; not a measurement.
{"property": "XPS core-level shifts at a defect", "host": "hexagonal La₂O₃", "formula": "La2O3", "space_group": "P-3m1", "defect": "Zr on a site of La next to an interstitial H", "symbol": "Zr_La–H_i(0)", "charge": 0, "series": ["Core-level shifts of Zr in hexagonal La₂O₃", "Core-level shifts of the host's atoms around a guest on a site of La next to an interstitial H in hexagonal La₂O₃"], "method": "Every value is calculated by DFT, and not measured, in the plane-wave PAW program VASP 6.6.1. The cell has 120 sites, on a lattice from r²SCAN in our DFT code, with one mean-value k-point, a cutoff of 410 eV and the PAW files H, La, O and Zr_sv. The start is the lowest state of this charge in an earlier search of many sites, shapes and spins, in r²SCAN and HSE06. Its relaxation is in the meta-GGA r²SCAN, as a closed shell. That state's bonds, charges and core levels are used to choose at most three atoms, within 5.5 Å of the defect. On that structure, r²SCAN, the screened hybrid HSE06 and the GGA PBEsol give each one's binding energy as the difference of two total energies (ΔSCF), without and with a whole core hole. Its electron leaves the cell, the valence electrons relax, and the atoms and the other core electrons are held. The hole has no spin, and there is no spin–orbit coupling. Such an energy holds a constant of the PAW file, so only its shift is given, from a reference in the same supercell. Our own code aligns each cell with the perfect one by its far atoms' core levels, and takes out the potential of a charged defect's images, as Kumagai and Oba's point charges (Phys. Rev. B 89, 195205) in the crystal's calculated static permittivity. Bader charges are from critic2, with the smooth valence density summed in the whole density's basins, so they can differ from all-electron ones. The warm-ups start from neutral atoms' density, which in a charged cell draws a harmless warning from VASP's mixer (BRMIX).", "definitions": "A positive shift is to a higher binding energy. It's that between two peaks of one sample, with one Fermi level, in the limit of few defects. A defect that moves the Fermi level also moves all the peaks together, which isn't counted. A charged defect's own potential is counted, with no screening by free carriers or by a nearby defect of the other sign. The initial-state part is from the Kohn–Sham core level in the ground state, and the screening part is the rest, which is negative where the electrons screen the hole better than at the reference. The final state is the one that an SCF with a closed shell reached, and there are no satellites, widths or intensities. Few atoms lie beside a dilute defect, so a shift doesn't show that its peak could be seen. A small v is a vacancy.", "lab_check": "This method missed its lab check, whose mark was a mean miss of 25%. On 36 shifts of a host's atom with one or two known bonds changed, r²SCAN's mean miss was 0.63 eV, or 56% of the measured shifts' mean size (59% in HSE06 and 52% in PBEsol). Of the 34 that were measured at 0.3 eV or more, it gave 33 the right sign and 1 almost no shift, but it gave the smaller shift of Si–H in silicon the wrong sign. All are lines of O, C, Si, Ge or As, so no metal's line was checked, and none was measured at a lone defect in a bulk crystal. They are of the same bond at a surface, at an interface or in a film, where its strain, screening and charge differ. Our shift was too large in 13 of the 14 where our defect was charged (mostly O–H), and too small in 15 of the 22 where it was neutral. On 6 shifts between two forms of a guest, mostly in heavily doped or implanted samples, r²SCAN's mean miss was 2.55 eV (89%), with every sign right. Most of that miss is from two shifts in SiO₂ between forms of opposite charge, which it made about 2.5 times too large.", "known_error": "In our tests in r²SCAN, a cell about twice as large moved 35 shifts at 16 charged defects by a mean 0.02 eV (1.5% of their mean size) and at most 0.08, and 12 shifts at 6 neutral ones by a mean 0.04 eV (6%) and at most 0.15, at a deep defect in silicon. A cutoff of 600 eV with harder PAW files for the light elements moved 20 shifts by a mean 0.01 eV (0.7%). Like atoms' core levels in the perfect cells differ by up to 0.04 eV, and mostly by under 0.01, so a shift of under 0.1 eV means little. Searching 61 defects again, with three times the random moves, found a lower state at 7 of their 183 stable charges (4%).", "notes": ["A list of an atom's neighbours stops at twelve or fourteen, and may skip mere contacts, so more atoms can lie within its range of lengths.", "H has no core level."], "lines": [{"line": "Zr 3d", "atom": "Zr2", "which": "the defect's own Zr", "neighbours_in_r²SCAN": "6 O at 2.10 to 2.20 Å", "Bader_charge_in_r²SCAN_e": 2.6, "against": "the line of Zr_La(+1) in the same crystal", "shift_eV": {"r²SCAN": -0.17, "HSE06": -0.17, "PBEsol": -0.18}, "agreement_between_methods": "The three methods agree on the sign. They span 0.01 eV, or 6% of their mean size.", "parts_in_r²SCAN_eV": {"initial_state": -0.25, "screening": 0.08}, "alignment_and_images_included_in_r²SCAN_eV": -0.07, "reference_sites_in_r²SCAN": [{"neighbours": "6 O at 2.06 to 2.24 Å", "Bader_charge_e": 2.58}]}, {"line": "O 1s", "atom": "O9", "which": "the O whose bonds the defect changes most, or one of several such, which is on or near a site of its own, 2.2 Å from the nearest part of the defect", "neighbours_in_r²SCAN": "1 Zr at 2.20 Å and 5 La at 2.62 to 3.24 Å", "Bader_charge_in_r²SCAN_e": -1.42, "against": "the line of O on the same kind of site in the perfect crystal", "shift_eV": {"r²SCAN": 0.44, "HSE06": 0.46, "PBEsol": 0.4}, "shift_from_the_mean_line_of_all_its_sites_eV": {"r²SCAN": 0.18, "HSE06": 0.2, "PBEsol": 0.14}, "agreement_between_methods": "The three methods agree on the sign. They span 0.06 eV, or 14% of their mean size.", "parts_in_r²SCAN_eV": {"initial_state": 0.34, "screening": 0.1}, "alignment_and_images_included_in_r²SCAN_eV": -0.03, "reference_sites_in_r²SCAN": [{"is_this_atom's": true, "share": 0.33, "neighbours": "6 La at 2.73 Å", "Bader_charge_e": -1.44, "shift_from_the_mean_eV": -0.26}, {"share": 0.67, "neighbours": "4 La at 2.37 to 2.45 Å", "Bader_charge_e": -1.36, "shift_from_the_mean_eV": 0.13}]}, {"line": "O 1s", "atom": "O1", "which": "of the O at and around the defect, the one with the largest negative initial-state shift, which is part of the defect itself, on no site of O's own or sharing one", "neighbours_in_r²SCAN": "4 La at 2.31 to 2.58 Å and 3 O at 2.85 to 2.88 Å", "Bader_charge_in_r²SCAN_e": -1.36, "against": "the mean line of O's sites in the perfect crystal", "shift_eV": {"r²SCAN": -0.17, "HSE06": -0.17, "PBEsol": -0.15}, "agreement_between_methods": "The three methods agree on the sign. They span 0.02 eV, or 12% of their mean size.", "parts_in_r²SCAN_eV": {"initial_state": -0.3, "screening": 0.13}, "alignment_and_images_included_in_r²SCAN_eV": -0.03, "reference_sites_in_r²SCAN": [{"share": 0.33, "neighbours": "6 La at 2.73 Å", "Bader_charge_e": -1.44, "shift_from_the_mean_eV": -0.26}, {"share": 0.67, "neighbours": "4 La at 2.37 to 2.45 Å", "Bader_charge_e": -1.36, "shift_from_the_mean_eV": 0.13}]}], "structure_in_r²SCAN": {"shape": "One O lies between the sites, with 4 La at 2.31 to 2.58 Å and 3 O at 2.85 to 2.88 Å. One Zr lies on a 7-fold site of La, with 6 O at 2.10 to 2.20 Å. One H lies between the sites, with 6 La at 2.46 to 2.81 Å and 6 O at 2.54 to 2.68 Å. A 4-fold site of O is empty, 1.02 Å from the O, 2.63 Å from the Zr and 4.49 Å from the H. The empty site of O is of kind 2 of 2, which has 4 La at 2.37 to 2.45 Å in the perfect crystal.", "largest_force_eV_per_Å": 0.03, "triplet_above_the_closed_shell_at_this_structure_and_k_point_eV": 4.06, "nearest_and_most_shifted_atoms": {"columns": "atom, x, y and z (Å from the defect's middle), Bader charge (e), and initial-state shift (eV; La 3d, O 1s and Zr 3d) from its own site in the perfect crystal, or for one of the defect's own atoms from its reference", "rows": ["O1 -0.906 -0.517 -1.682 -1.36 -0.30", "Zr2 -0.979 -0.557 1.973 +2.60 -0.25", "H3 2.835 1.630 0.371 -0.60 –", "O4 0.613 0.343 0.943 -1.37 +0.24", "O5 -2.607 0.381 0.979 -1.38 +0.25", "O6 -0.970 -2.449 0.992 -1.38 +0.22", "O7 -0.965 1.279 3.148 -1.42 +0.32", "O8 0.605 -1.451 3.187 -1.42 +0.33", "O9 -2.566 -1.464 3.194 -1.42 +0.34", "La10 -0.940 -2.809 -1.417 +2.09 +0.01", "La11 -2.934 0.577 -1.421 +2.08 +0.03", "La12 1.124 0.620 -1.388 +2.07 +0.04", "La13 1.031 2.688 1.659 +2.06 +0.21", "La14 2.860 -0.459 1.685 +2.06 +0.19", "O15 2.984 -0.673 -0.686 -1.35 +0.00", "O16 0.913 2.890 -0.731 -1.35 +0.02", "La17 -2.871 2.730 1.755 +2.08 +0.24", "La18 2.991 -2.897 -1.319 +2.09 -0.23"]}, "references": {"Zr_La(+1)": "One Zr lies on a 7-fold site of La, with 6 O at 2.06 to 2.24 Å."}, "primitive_cell_Å": ["3.9352 0.0000 0.0000", "-1.9676 3.4080 0.0000", "0.0000 0.0000 6.1270"], "supercell_matrix": [[2, 4, 0], [2, -2, 0], [-1, -2, -2]], "nearest_image_Å": 13.6}, "run_times": ["r²SCAN relaxation in VASP, with core levels and a triplet's single point, 2 runs (120 to 121 atoms): 4,230 to 4,998 s each on 16 vCPUs (AMD EPYC).", "r²SCAN relaxation of the perfect cell in VASP, with core levels (120 atoms): 1,021 s on 16 vCPUs (AMD EPYC).", "r²SCAN single point in VASP, and its Bader charges in critic2, 3 runs (120 to 121 atoms): 481 to 2,693 s each on 16 vCPUs (AMD EPYC, Intel Xeon).", "r²SCAN single points without a core hole and with each, in VASP, from a semilocal warm-up, 3 runs (120 to 121 atoms): 2,306 to 3,033 s each on 16 vCPUs (AMD EPYC, Intel Xeon).", "HSE06 single point without a core hole, in VASP, from a semilocal warm-up, 3 runs (120 to 121 atoms): 1,283 to 2,113 s each on 16 vCPUs (AMD EPYC, Intel Xeon).", "HSE06 single point with a core hole, in VASP, from a semilocal warm-up, 6 runs (120 to 121 atoms): 1,027 to 2,335 s each on 16 vCPUs (AMD EPYC, Intel Xeon).", "PBEsol single points without a core hole and with each, in VASP, from a semilocal warm-up, 3 runs (120 to 121 atoms): 351 to 1,007 s each on 16 vCPUs (AMD EPYC).", "PBEsol single point without a core hole, in VASP, from a semilocal warm-up (120 atoms): 292 s on 16 vCPUs (AMD EPYC)."]}